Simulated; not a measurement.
{"formula": "CdGaSbO5", "space_group": "C2/c", "property": "Mössbauer parameters", "of": {"nucleus": "121Sb"}, "method": {"name": "r²SCAN", "program": "dft", "known_error": "In our tests its isomer shifts missed 16 measured ones by 0.5 mm/s on average, and its quadrupole couplings missed 83 measured ones of various elements, three of them Sb's, by 10% in the median."}, "notes": ["The parameters are for atoms at rest. Velocities are for the γ ray of 37.13 keV. The coupling is eQVzz, for the ground level's tabulated quadrupole moment Q of −543 mb (Stone, IAEA, INDC(NDS)-0833, 2021).", "The isomer shift is against InSb, from the density at the nucleus by a straight line that is fitted to the measured shifts of 16 sites. In our tests that line put InSb itself at +0.47 mm/s, and not at zero. How well it ranks similar crystals hasn't been tested.", "Spin–orbit coupling is left out, which can move the gradients at and beside Sb. In our tests it moved some heavy elements' by next to nothing, and Bi's in Bi₂Se₃ by over half.", "The remaining notes are on the crystal's structure and ground state.", "The gap of an oxide of Zn, Cd, In or tetravalent Sn in r²SCAN is often half the real one."], "values": {"sites": {"Sb": {"isomer_shift_mm_per_s": 8.51, "quadrupole_coupling_mm_per_s": 1.78, "Vzz_1e21_V_per_m2": -4.07, "asymmetry": 0.49, "Vzz_axis": "towards a neighbouring O"}}}, "structure": {"cell": {"a": 6.619, "b": 9.046, "c": 7.338, "beta": 114.31}, "sites": [["Cd", "4e", 0, 0.3361, 0.25], ["Ga", "4e", 0, 0.6862, 0.25], ["Sb", "4a", 0, 0, 0], ["O", "4e", 0, 0.0839, 0.25], ["O", "8f", 0.1177, 0.1972, 0.6147], ["O", "8f", 0.1886, 0.446, 0.9275]], "relaxed_in": "r²SCAN", "starting_structure": "a calculated one from the Alexandria database"}, "ground_state": {"method": "r²SCAN", "program": "dft", "energy_above_hull_meV_per_atom": 21, "magnetic_order": "none"}, "notes_on_the_results": {"notes": ["By Löwdin's projections, Sb's valence shell holds 0.97 s and 1.76 p electrons, of which the p orbital along the axis of Vzz holds 0.59 electrons, and the two across it 0.59 each on average. These counts move charge from anions to cations, so they compare only between sites with like neighbours, and to about 0.03 electron. In our tests an imbalance of under 0.2 electron followed the gradient poorly. In a few test crystals an s electron was worth about −19 mm/s of shift, and a p electron +1."]}, "run_times": {"this_property": ["r²SCAN single point with electric field gradients (16 atoms, 192 k-points): 8 s on 16 vCPUs (Intel Xeon).", "r²SCAN single point (16 atoms, 192 k-points): 21 s on 16 vCPUs (Intel Xeon).", "Together these used 7.7 vCPU-minutes."]}}